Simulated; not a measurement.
{"formula": "RbPuSbO6", "space_group": "Imma", "property": "Mössbauer parameters", "of": {"nucleus": "121Sb"}, "method": {"name": "r²SCAN", "program": "dft", "known_error": "In our tests its isomer shifts missed 16 measured ones by 0.5 mm/s on average, and its quadrupole couplings missed 83 measured ones of various elements, three of them Sb's, by 10% in the median."}, "notes": ["The parameters are for atoms at rest. Velocities are for the γ ray of 37.13 keV. The coupling is eQVzz, for the ground level's tabulated quadrupole moment Q of −543 mb (Stone, IAEA, INDC(NDS)-0833, 2021).", "The hyperfine field rests on the calculated magnetic order, leaves out its orbital and dipolar parts, and isn't given as a value. At Sb in Pd₂MnSb it was 15% too large (Phys. Rev. C 13, OSTI 7362589).", "The isomer shift is against InSb, from the density at the nucleus by a straight line that is fitted to the measured shifts of 16 sites. In our tests that line put InSb itself at +0.47 mm/s, and not at zero. How well it ranks similar crystals hasn't been tested.", "Spin–orbit coupling is left out, which can move the gradients at and beside Pu and Sb. In our tests it moved some heavy elements' by next to nothing, and Bi's in Bi₂Se₃ by over half.", "The gradients are those of the magnetic state, whose order, uneven filling of the orbitals or slight distortion can give a site a gradient or an asymmetry that the structure's symmetry forbids.", "The remaining notes are on the crystal's structure and ground state.", "A partly filled 5f shell has several states in r²SCAN, and a calculation can end in one that is up to 0.1 eV per atom above the lowest, with another gap and another ranking of the magnetic orders.", "r²SCAN puts the filled 5f levels of plutonium too high and the empty ones too low, so the real gap may be much wider than r²SCAN's, as it was by 1.5 to 2 eV in our tests of three dioxides.", "The ground state's two gaps alone don't show whether spin–orbit coupling has inverted the bands.", "With spin–orbit coupling a gap in r²SCAN is usually too narrow, unless the bands are inverted, so it needn't be nearer the real one than the gap without.", "r²SCAN can choose the wrong magnetic order, or give one to a crystal that really has none."], "caution": "The crystal's structure or ground state is in some doubt; see the notes after the results.", "structure": {"cell": {"a": 7.26, "b": 7.761, "c": 10.686}, "sites": [["Rb", "4e", 0, 0.25, 0.6069], ["Pu", "4a", 0, 0, 0], ["Sb", "4c", 0.25, 0.25, 0.25], ["O", "4e", 0, 0.25, 0.318], ["O", "4e", 0, 0.25, 0.9287], ["O", "16j", 0.1984, 0.0651, 0.1259]], "relaxed_in": "r²SCAN", "starting_structure": "a calculated one from the Alexandria database"}, "values": {"sites": {"Sb": {"isomer_shift_mm_per_s": 8.34, "quadrupole_coupling_mm_per_s": 2.28, "Vzz_1e21_V_per_m2": -5.19, "asymmetry": 0.19, "Vzz_axis": "towards a neighbouring O", "contact_hyperfine_field_T": null}}}, "ground_state": {"method": "r²SCAN", "program": "dft", "energy_above_hull_meV_per_atom": 64, "magnetic_order": "antiferromagnetic"}, "notes_on_the_results": {"notes": ["At Sb the calculation gives a contact hyperfine field of zero.", "By Löwdin's projections, Sb's valence shell holds 0.96 s and 1.73 p electrons, of which the p orbital along the axis of Vzz holds 0.57 electrons, and the two across it 0.58 each on average. These counts move charge from anions to cations, so they compare only between sites with like neighbours, and to about 0.03 electron. In our tests an imbalance of under 0.2 electron followed the gradient poorly. In a few test crystals an s electron was worth about −19 mm/s of shift, and a p electron +1.", "The remaining notes are on the crystal's structure and ground state.", "The ground state's moments on plutonium are the spins alone, without the orbital moments that spin–orbit coupling brings. The real moments on plutonium, and their order, may be quite different, or they may vanish."]}, "run_times": {"this_property": ["r²SCAN single point with electric field gradients (18 atoms, 5×5×5 k-mesh, spin-polarised): 20 s on 16 vCPUs (AMD EPYC).", "r²SCAN single point (18 atoms, 5×5×5 k-mesh, spin-polarised): 44 s on 16 vCPUs (Intel Xeon).", "Together these used 17 vCPU-minutes."]}}